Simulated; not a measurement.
{"material": "amorphous Si₃₃Te₆₇", "nominal_atomic_percent": {"Si": 33.0, "Te": 67.0}, "how_its_cells_were_made": "A learned potential (a NEP) cooled 6 melts of about 100 atoms (starting temperature 1200 K) at 0.7 K/ps, under 0.3 GPa, and another, PET-MAD, annealed them. VASP, in r²SCAN+rVV10 without spin, then relaxed each glass's atoms and volume at 0 K. The melts were cooled under a load, which was chosen to bring six trial glasses near their measured densities. So fast a quench leaves more disorder than a real glass has, and the composition may really crystallise or unmix.", "cell": "Number 2 of 6. One cell's values scatter about the glass's.", "atoms_in_the_cell": {"Si": 33, "Te": 67}, "structure": {"method": "A learned potential's quench, last relaxed in r²SCAN+rVV10 by our DFT code.", "cubic_cell_side_angstrom": 15.315, "positions_angstrom": {"Si": [[6.47, 7.26, 1.24], [13.55, 14.17, 0.65], [7.11, 9.35, 6.96], [0.04, 14.83, 9.09], [13.69, 8.3, 4.29], [0.32, 1.83, 8.65], [0.53, 14.15, 1.3], [4.18, 12.9, 0.69], [5.74, 15.22, 13.22], [9.05, 6.81, 9.06], [5.1, 4.49, 2.91], [6.11, 2.77, 6.15], [2.71, 7.77, 10.31], [14.48, 10.96, 1.89], [2.97, 2.25, 12.22], [11.2, 4.33, 10.85], [8.35, 9.89, 14.39], [12.18, 2.09, 10.87], [0.65, 2.56, 12.53], [6.58, 12.04, 5.2], [9.89, 13.48, 0.7], [0.95, 8.61, 7.14], [8.58, 15.16, 6.07], [14.69, 2.27, 0.81], [9.92, 0.66, 13.22], [14.03, 4.82, 3.86], [3.39, 0.69, 10.49], [7.94, 3.32, 4.81], [1.81, 9.87, 10.69], [13.43, 0.84, 14.75], [7.53, 5.81, 7.59], [12.11, 14.76, 8.01], [0.52, 7.94, 3.39]], "Te": [[3.84, 1.09, 14.3], [15.18, 10.45, 12.13], [0.51, 12.61, 3.28], [5.87, 0.14, 10.71], [5.54, 7.38, 7.38], [7.26, 3.28, 2.4], [1.95, 13.9, 10.51], [15.04, 3.65, 10.38], [4.86, 10.79, 1.96], [0.48, 14.19, 6.65], [11.45, 8.36, 11.65], [1.35, 1.13, 1.94], [2.14, 9.06, 4.95], [11.39, 2.29, 14.46], [13.75, 8.33, 6.81], [12.59, 10.39, 3.46], [6.09, 11.58, 7.65], [13.3, 13.65, 9.95], [8.18, 6.84, 11.43], [9.38, 9.09, 8.02], [7.69, 1.3, 14.33], [1.78, 6.51, 8.34], [4.21, 4.36, 11.54], [9.9, 1.83, 5.34], [0.96, 5.48, 2.87], [0.12, 4.1, 14.5], [5.04, 8.89, 10.16], [12.27, 6.5, 3.32], [3.97, 3.51, 4.97], [13.48, 11.84, 15.03], [2.91, 1.8, 8.31], [5.8, 9.28, 15.04], [3.8, 10.77, 11.91], [11.71, 14.23, 2.38], [8.74, 5.63, 5.38], [8.72, 4.07, 11.53], [7.34, 9.76, 4.47], [13.04, 2.83, 2.66], [13.42, 9.55, 10.19], [0.12, 2.2, 6.12], [0.52, 8.99, 1.11], [4.39, 14.59, 2.61], [11.17, 5.54, 8.63], [8.03, 15.1, 1.43], [12.41, 5.88, 12.47], [8.33, 10.62, 12.1], [8.5, 13.43, 4.2], [9.72, 13.82, 7.92], [6.12, 0.26, 6.59], [12.35, 1.92, 8.26], [10.45, 13.57, 13.58], [14.25, 4.73, 6.35], [1.94, 12.93, 14.84], [6.15, 5.42, 14.82], [3.82, 4.51, 0.7], [9.39, 7.56, 14.57], [4.19, 12.65, 4.53], [2.55, 6.38, 12.44], [6.74, 3.59, 8.45], [13.15, 13.87, 5.89], [1.53, 10.75, 8.33], [8.85, 7.43, 1.95], [9.68, 1.0, 10.8], [5.19, 6.98, 3.37], [15.0, 0.26, 12.92], [9.34, 11.05, 1.17], [5.95, 12.89, 14.16]]}}, "density": {"method": "The volume that VASP's r²SCAN+rVV10 gave after the learned potential's quench.", "known_error": "It was about 4% under the measured density in 32 chalcogenide glasses and films.", "g_per_cm3": 4.38}, "thermal_conductivity": {"method": "Calculated by the harmonic theory of Allen and Feldman, in r²SCAN+rVV10 without spin, by our plane-wave PAW DFT code. That relaxed the cell's atoms again at its volume, to 0.003 eV/Å, and found its force constants by perturbation theory, at 300 eV and Γ. They were interpolated to 4×4×4 wavevectors, with the long-ranged forces of the Born charges. A mode's diffusivity sums its couplings to the others by the heat flux, and we gave that sum's delta function a Gaussian's standard deviation of 0.34 meV, which is four spacings of the lower half of the modes. The modes have Bose–Einstein statistics, and the structure is frozen at every temperature. Anharmonicity, the long free paths of sound waves, any electrons' heat and a film's interfaces are left out.", "known_error": "It usually reads low, and it failed its check on changes. For about 35 chalcogenide glasses and films at room temperature, it gave a median of about 0.75 of the measured value, and 0.6 to 1.15 for eight in ten. Most bulk selenides read about 0.7, as did Ge₂Sb₂Te₅, the best-measured film, while one laboratory's films and two Te-rich glasses mostly read high. It followed the changes among bulk Ge–Ga–Se glasses, but among like tellurides it did worse than assuming none. Other temperatures are unchecked, and many such glasses soften or crystallise below 600 K.", "at_300_k_w_per_m_k": 0.114, "along_x_y_and_z_at_300_k_w_per_m_k": [0.104, 0.13, 0.109], "by_temperature_w_per_m_k": {"100 K": 0.101, "150 K": 0.108, "200 K": 0.111, "250 K": 0.113, "300 K": 0.114, "400 K": 0.115, "500 K": 0.116, "600 K": 0.116}}, "dielectric_response": {"method": "Perturbation theory in r²SCAN+rVV10 by our DFT code, on one shifted k-point, with the ions' part from the harmonic modes at Γ. One soft mode can dominate that part in a cell.", "known_error": "These weren't checked against measurements, and defect levels in a quenched cell's gap can inflate them. In 99 chalcogenide cells the electronic constant was a median 6% above that of a method in VASP, and the static one 9%. In this cell, the program warned that the k-points may be too few for this response.", "electronic_dielectric_constant": 8.6, "static_dielectric_constant": 11.8, "mean_born_charges_e": {"Si": 1.71, "Te": -0.84}}, "run_times": ["r²SCAN+rVV10 relaxation, perturbation theory with a field and Allen–Feldman sums in our DFT code (100 atoms): 2,295 s on 16 vCPUs (AMD EPYC)."]}